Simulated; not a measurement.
{"formula": "SrPtGa6", "space_group": "P4/mmm", "property": "orbital make-up of the electronic states", "method": {"name": "r²SCAN, with Löwdin's projections of the states", "program": "our DFT code", "known_error": "In our tests on 61 crystals, our DFT code and VASP agreed within 0.05 eV on a centre and 1 point on a share nine times in ten, but another choice of orbitals often changes a share by 10 to 60% of itself, and typically moves a centre by 0.1 eV, or by 0.3 for an early metal's d and 0.7 for a metal's p."}, "notes": ["Our DFT code projects the states on free atoms' orbitals, made orthogonal by Löwdin's method, and our own script averages over energy, so counts and shares are approximate.", "A shell's centre is the mean energy of the middle 80% of its filled states, over all its element's atoms, and its marks are the means around their 10% and 90% points. Its count includes its share of the bonds, so a formally empty shell has one too.", "Energies are from the Fermi level, and states are counted down to −12 eV, or −17 for Ga 4s and Ga 4p. A shell may have gaps between its marks, so its centre is a mean and needn't be a level. Weight in a distant band can pull a mark far out, and the centre too.", "Densities of states are of both spins, and are converged to about 5%, except beside narrow peaks and in dips. Those at the Fermi level are averaged over about 0.1 eV, so beside a steep edge they take in its tail.", "The rest of the states lies in shells that aren't named, such as most elements' outer s, or in no orbital, as between the atoms. Most metals' empty p shells aren't projected on, so their neighbours' counts and shares take in part of that weight.", "The empty d shell of Sr is projected on for the shares, and not for the counts.", "The d shell of Sr is wide enough to take in part of the neighbours' states, so its weight at the Fermi level can be too high.", "These states are calculated without spin–orbit coupling, which would split Pt 5d."], "values": {"filled_shells": {"Pt 5d": {"electrons_per_atom": 8.9, "centre_eV": -4.05, "lower_mark_eV": -5.9, "upper_mark_eV": -2.1}, "Ga 4s": {"electrons_per_atom": 1.1, "centre_eV": -6.75, "lower_mark_eV": -9.9, "upper_mark_eV": -2.3}, "Ga 4p": {"electrons_per_atom": 2.2, "centre_eV": -3.57, "lower_mark_eV": -8.3, "upper_mark_eV": -0.7}}, "states_at_the_fermi_level_per_eV_per_atom": 0.26, "mean_states_per_eV_per_atom_in_ranges_from_the_fermi_level": {"−1.5 to 0 eV": 0.34, "−0.3 to 0 eV": 0.27, "0 to 0.3 eV": 0.31, "0 to 1.5 eV": 0.24}, "shares_at_the_fermi_level_percent": {"Ga 4p": 67, "Ga 4s": 12, "Sr 4d": 11, "Pt 5d": 6, "the rest": 4}, "states_at_the_fermi_level_per_eV_per_atom_of_its_element": {"Sr 4d": 0.23, "Pt 5d": 0.12, "Ga 4s": 0.042, "Ga 4p": 0.23}}, "structure": {"cell": {"a": 4.375, "c": 8.112}, "sites": [["Sr", "1a", 0, 0, 0], ["Pt", "1b", 0, 0, 0.5], ["Ga", "2h", 0.5, 0.5, 0.1528], ["Ga", "4i", 0, 0.5, 0.3311]], "relaxed_in": "r²SCAN", "starting_structure": "a calculated one from the Open Quantum Materials Database"}, "ground_state": {"method": "r²SCAN", "program": "our DFT code", "energy_above_hull_meV_per_atom": 0, "magnetic_order": "none"}, "notes_on_the_results": {"notes": ["Within 1.5 eV of the Fermi level the density of states, per eV and atom and averaged over about 0.1 eV, is highest (0.42) at −1.20 eV. Within 1.5 eV of the Fermi level it is lowest (0.18) at +1.15 eV."]}, "run_times": {"this_property": ["Our DFT code, r²SCAN single point with density of states, 2 runs (8 atoms, 320 k-points, 1,800-point k-mesh for the density of states): 12 to 16 s each on 16 vCPUs (AMD EPYC).", "Of these, the runs added for the analysis of the shells (methods run: r²SCAN) used 4.3 vCPU-minutes.", "Of these, the runs added for the analysis of the Fermi level (methods run: r²SCAN) used 3.2 vCPU-minutes.", "A calculation may also rest on runs that weren't added for it."]}}